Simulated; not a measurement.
{"formula": "ZnS", "space_group": "F-43m", "property": "large polarons", "method": {"name": "r²SCAN, by Fröhlich's model and Feynman's solution of it, from the band masses, the Born charges and the vibrations at Γ", "program": "dft", "known_error": "In our tests on six simple semiconductors and halides, the electrons' coupling lay within 20% of the value that follows from measurements in five (listed by Devreese, arXiv:cond-mat/0004497) and was half of it in CuCl (whose measured phonon we took from memory), and holes, edges of d or f bands and compounds of Pb, Bi or Po weren't tested."}, "notes": ["Masses are in electron masses, at the polar phonons' energy from each band edge, and α is the Fröhlich coupling. The model leaves out short-range forces, which can trap a carrier whatever its α.", "The remaining notes are on the crystal's structure and ground state.", "The gap in r²SCAN is typically 20 to 30% too narrow, by our tests."], "structure": {"cell": {"a": 5.39}, "sites": [["Zn", "4a", 0, 0, 0], ["S", "4c", 0.25, 0.25, 0.25]], "relaxed_in": "r²SCAN", "starting_structure": "a measured one from the Crystallography Open Database"}, "values": {"electron_frohlich_coupling": 0.531, "electron_polaron_binding_meV": 23, "electron_polaron_mass_m_e": 0.22, "hole_frohlich_coupling": 1.04, "hole_polaron_binding_meV": 45, "hole_polaron_mass_m_e": 0.98, "mean_longitudinal_polar_phonon_meV": 42}, "ground_state": {"method": "r²SCAN", "program": "dft", "energy_above_hull_meV_per_atom": 0, "magnetic_order": "none"}, "notes_on_the_results": {"notes": ["ε∞ is 5.43 and ε₀ is 8.52, and 1/ε∞ − 1/ε₀, as a mean over directions, is 0.0669. The longitudinal polar modes that screen most lie at about 42 meV.", "Electrons, at Γ: the conductivity mass is 0.20, and α uses ⟨√m⟩² = 0.20. Summed over the polar modes, α is 0.53, and with a mean phonon of 42 meV the length √(ħ/2mω) is 21.4 Å. The polaron is bound by 22.7 meV, and its mass is 0.22.", "Holes, at Γ: the conductivity mass is 0.80, and α uses ⟨√m⟩² = 0.76, over 3 bands. Summed over the polar modes, α is 1.04, and with a mean phonon of 42 meV the length √(ħ/2mω) is 10.9 Å. The polaron is bound by 44.9 meV, and its mass is 0.98. By direction and band, the masses run from about 0.16 to 2.9 or more, so one mass stands for them only roughly."]}, "run_times": {"this_property": ["r²SCAN DFPT Γ-point phonons, permittivity and Born charges with their ground state (2 atoms, 7×7×7 k-mesh, 8×8×8 k-mesh for the field's response in a reduced basis): 71 s on 4 vCPUs (Intel Xeon).", "r²SCAN single point with band energies (2 atoms, 6×6×6 k-mesh, bands at 49 k-points): 3 s on 4 vCPUs (AMD EPYC).", "Together these used 4.9 vCPU-minutes."]}}